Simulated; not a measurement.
{"formula": "Ba2Gd2O5", "space_group": "P4mm", "property": "surface energy and band edges", "of": {"face": "(1 0 1)", "terminations": ["half a plane of Ba, with O at 0.51 Å beneath it as cut", "half a plane of Ba, with GdO at 1.17 Å beneath it as cut"]}, "method": {"name": "r²SCAN on a slab", "program": "dft"}, "notes": ["The cut leaves half of one plane on each side, and a face that ends in a whole plane can have very different values.", "The cut breaks 13.9 Ba–O (2.66 to 3.18 Å) and 4.6 Gd–O (2.23 to 2.30 Å) bonds per nm², for the two new faces together.", "The slab's two sides differ, so its energy and stress are their means, and any pair of numbers is in the order of the terminations.", "The slab is bare and stoichiometric. A learned potential (PET-OMat, with Tb for Gd) chose its cut.", "The remaining notes are on the crystal's structure and ground state.", "The gap in r²SCAN is typically 20 to 30% too narrow, by our tests.", "r²SCAN can choose the wrong magnetic order, or give one to a crystal that really has none."], "caution": "Some of these results are doubtful; see the notes after them.", "structure": {"cell": {"a": 4.452, "c": 8.591}, "sites": [["Ba", "1a", 0, 0, 0], ["Ba", "1a", 0, 0, 0.4594], ["Gd", "1b", 0.5, 0.5, 0.1974], ["Gd", "1b", 0.5, 0.5, 0.6958], ["O", "1b", 0.5, 0.5, 0.9467], ["O", "2c", 0.5, 0, 0.2131], ["O", "2c", 0.5, 0, 0.6284]], "relaxed_in": "r²SCAN", "starting_structure": "a calculated one from the Alexandria database", "slab": {"atoms": 90, "thickness_A": 19.8, "surface_cell": {"a": 8.9, "b": 10.65, "gamma": 65.3}}}, "values": {"mean_surface_energy_J_per_m2": null, "ionisation_energy_eV": null, "electron_affinity_eV": null}, "ground_state": {"method": "r²SCAN", "program": "dft", "energy_above_hull_meV_per_atom": 105, "magnetic_order": "antiferromagnetic"}, "notes_on_the_results": {"notes": ["As cut, the slab has an electric field inside, from a polar cut or from charge that passes between its sides, and it wasn't relaxed. Another termination of this face needn't have one. Such a field tilts a slab's levels, and makes its energy depend on its thickness. So its figures are unreliable, and none is given as a value.", "The remaining notes are on the crystal's structure and ground state.", "Another structure of this formula, one built by analogy in space group Pbam, lies 55 meV per atom below the crystal."], "on_the_method": {"known_error": "None applies, since it gives no value."}}, "run_times": {"this_property": ["The learned potential PET-OMat, first guess at the structure, which DFT may not use (18 atoms): 12 s on 4 vCPUs (Intel Xeon).", "The learned potential PET-OMat, screening and relaxations of candidate slabs, 5 runs: from 65 s (at most 96 atoms, 1 face) to 5.5 min (at most 96 atoms, 10 faces) on 16 vCPUs, summing to 15 min.", "r²SCAN single point, 18 runs (spin-polarised): from 15 s (36 atoms, 3×3×3 k-mesh) to 14 min (108 atoms, 35 k-points, cell with vacuum) on 16 vCPUs (AMD EPYC), summing to 64 min.", "r²SCAN single point (18 atoms, 63 k-points, spin-polarised): 55 s on 4 vCPUs (AMD EPYC).", "r²SCAN single point (90 atoms, 49 k-points, spin-polarised, cell with vacuum): 13 min on 32 vCPUs (AMD EPYC).", "r²SCAN single point, 2 runs (18 atoms, spin-polarised): 17 s (54 k-points) and 30 s (48 k-points) on 4 vCPUs.", "r²SCAN relaxation in a fixed cell, 4 runs (4 k-points, spin-polarised, cell with vacuum): from 58 s (54 atoms, 6 steps) to 16 min (108 atoms, 20 steps) on 16 vCPUs (AMD EPYC), summing to 24 min.", "r²SCAN single point with band energies, 2 runs (spin-polarised, cell with vacuum): 5.5 min (90 atoms, 9 k-points, bands at 16 k-points) and 11 min (108 atoms, 12 k-points, bands at 14 k-points) on 16 vCPUs (AMD EPYC).", "r²SCAN single point with band energies (18 atoms, 32 k-points, bands at 1 k-point, spin-polarised): 17 s on 4 vCPUs (Intel Xeon).", "HSE06 single point (18 atoms, 32 k-points, spin-polarised): 32 s on 16 vCPUs (AMD EPYC).", "HSE06 single point (54 atoms, 4 k-points, spin-polarised, cell with vacuum): 4.0 min on 16 vCPUs (AMD EPYC).", "Together these used 40 vCPU-hours.", "These runs were for 5 cuts of its faces together."]}}